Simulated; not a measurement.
{"formula": "TaP4S4Cl5", "space_group": "P-1", "property": "orbital make-up of the electronic states", "method": {"name": "r²SCAN+rVV10, with Löwdin's projections of the states", "program": "our DFT code", "known_error": "In our tests on 61 crystals, our DFT code and VASP agreed within 0.05 eV on a centre and 1 point on a share nine times in ten, but another choice of orbitals often changes a share by 10 to 60% of itself, and typically moves a centre by 0.1 eV, or by 0.3 for an early metal's d and 0.7 for a metal's p."}, "notes": ["Our DFT code projects the states on free atoms' orbitals, made orthogonal by Löwdin's method, and our own script averages over energy, so counts and shares are approximate.", "A shell's centre is the mean energy of the middle 80% of its filled states, over all its element's atoms, and its marks are the means around their 10% and 90% points. Its count includes its share of the bonds, so a formally empty shell has one too.", "Energies are from the valence-band top, and states are counted down to −17 eV. A shell may have gaps between its marks, so its centre is a mean and needn't be a level. Weight in a distant band can pull a mark far out, and the centre too.", "The shares of the highest filled and the lowest empty state are means over any states that are degenerate with them. Those within 0.3 eV can differ, since a flatter band nearby can outweigh that state.", "The rest of the states lies in shells that aren't named, such as most elements' outer s, or in no orbital, as between the atoms. Most metals' empty p shells aren't projected on, so their neighbours' counts and shares take in part of that weight.", "These states are calculated without spin–orbit coupling, which would split Ta 5d."], "caution": "The crystal's structure or ground state is in some doubt; see the notes after the results.", "structure": {"cell": {"a": 6.524, "b": 9.055, "c": 13.057, "alpha": 77.88, "beta": 87.64, "gamma": 69.07}, "sites": [["Ta", "2i", 0.1294, 0.259, 0.3359], ["P", "2i", 0.0784, 0.0662, 0.8368], ["P", "2i", 0.1242, 0.6087, 0.0688], ["P", "2i", 0.1222, 0.5615, 0.2533], ["P", "2i", 0.3132, 0.8328, 0.171], ["S", "2i", 0.1383, 0.1647, 0.9618], ["S", "2i", 0.1422, 0.2406, 0.7161], ["S", "2i", 0.379, 0.703, 0.0484], ["S", "2i", 0.3792, 0.626, 0.2944], ["Cl", "2i", 0.1306, 0.6176, 0.5532], ["Cl", "2i", 0.1451, 0.6535, 0.7966], ["Cl", "2i", 0.1295, 0.0015, 0.384], ["Cl", "2i", 0.3914, 0.2097, 0.2062], ["Cl", "2i", 0.4056, 0.2403, 0.4493]], "relaxed_in": "r²SCAN+rVV10", "starting_structure": "a calculated one from the Materials Project"}, "values": {"filled_shells": {"Ta 5d": {"electrons_per_atom": 3.3, "centre_eV": null, "lower_mark_eV": null, "upper_mark_eV": -3.1}, "P 3p": {"electrons_per_atom": 3.1, "centre_eV": null, "lower_mark_eV": null, "upper_mark_eV": -0.6}, "S 3p": {"electrons_per_atom": 4.3, "centre_eV": null, "lower_mark_eV": null, "upper_mark_eV": -0.5}, "Cl 3p": {"electrons_per_atom": 5.3, "centre_eV": -3.07, "lower_mark_eV": -4.8, "upper_mark_eV": -1.7}}, "shares_within_0.3_eV_of_the_valence_band_top_percent": {"S 3p": 60, "P 3p": 31, "Cl 3p": 4, "Ta 5d": 1, "the rest": 3}, "shares_within_0.3_eV_of_the_conduction_band_bottom_percent": {"Ta 5d": 64, "Cl 3p": 26, "P 3p": 2, "S 3p": 2, "the rest": 5}, "shares_of_the_highest_filled_state_percent": {"P 3p": 61, "S 3p": 23, "Cl 3p": 10, "Ta 5d": 2, "the rest": 4}, "shares_of_the_lowest_empty_state_percent": {"Ta 5d": 64, "Cl 3p": 25, "S 3p": 3, "P 3p": 2, "the rest": 6}}, "ground_state": {"method": "r²SCAN+rVV10", "program": "our DFT code", "energy_above_hull_meV_per_atom": 7, "magnetic_order": "none"}, "notes_on_the_results": {"notes": ["Part of Ta 5d lies far down, among the s bands, which pull its lower mark down to −12.7 eV, and can pull its centre too, which comes out at −4.84 eV, so neither is given as a value.", "Part of P 3p lies far down, among the s bands, which pull its lower mark down to −11.5 eV, and can pull its centre too, which comes out at −3.99 eV, so neither is given as a value.", "Part of S 3p lies far down, among the s bands, which pull its lower mark down to −7.9 eV, and can pull its centre too, which comes out at −3.06 eV, so neither is given as a value.", "The remaining notes are on the crystal's structure and ground state.", "In our tests on crystals of molecules, so narrow a gap in r²SCAN+rVV10 was typically 25 to 40% narrower than HSE06's."]}, "run_times": {"this_property": ["Our DFT code, r²SCAN+rVV10 single point with density of states (28 atoms, 36 k-points, 315-point k-mesh for the density of states): 95 s on 16 vCPUs (AMD EPYC)."]}}